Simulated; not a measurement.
{"formula": "Cs3Re3S4I4", "space_group": "Fm-3m", "property": "large polarons", "method": {"name": "r²SCAN+rVV10, by Fröhlich's model and Feynman's solution of it, from the band masses, the Born charges and the vibrations at Γ, with the response to a field in r²SCAN", "program": "dft", "known_error": "In our tests on six simple semiconductors and halides, the electrons' coupling lay within 20% of the value that follows from measurements in five (listed by Devreese, arXiv:cond-mat/0004497) and was half of it in CuCl (whose measured phonon we took from memory), and holes, edges of d or f bands and compounds of Pb, Bi or Po weren't tested."}, "notes": ["Spin–orbit coupling is left out. Where an edge is made of the levels of Re or I, other than s levels, it can change that carrier's mass severalfold, and the other values change with the mass.", "Masses are in electron masses, at the polar phonons' energy from each band edge, and α is the Fröhlich coupling. The model leaves out short-range forces, which can trap a carrier whatever its α.", "Here k is in the reciprocal vectors of the cell that is given.", "The remaining notes are on the crystal's structure and ground state.", "The gap in r²SCAN+rVV10 is typically 20 to 30% too narrow, by our tests.", "With spin–orbit coupling a gap in r²SCAN+rVV10 is usually too narrow, so it needn't be nearer the real one than the gap without."], "caution": "Some of these results are doubtful; see the notes after them.", "values": {"electron_frohlich_coupling": null, "electron_polaron_binding_meV": null, "electron_polaron_mass_m_e": null, "hole_frohlich_coupling": null, "hole_polaron_binding_meV": null, "hole_polaron_mass_m_e": null, "mean_longitudinal_polar_phonon_meV": null}, "structure": {"cell": {"a": 15.795}, "sites": [["Cs", "24d", 0, 0.25, 0.25], ["Re", "24e", 0.1159, 0, 0], ["S", "32f", 0.1076, 0.1076, 0.1076], ["I", "8c", 0.25, 0.25, 0.25], ["I", "24e", 0.2928, 0, 0]], "relaxed_in": "r²SCAN+rVV10", "starting_structure": "a measured one from the Crystallography Open Database"}, "ground_state": {"method": "r²SCAN+rVV10", "program": "dft", "energy_above_hull_meV_per_atom": 0, "magnetic_order": "none"}, "notes_on_the_results": {"notes": ["A polar vibration is so soft that the coupling depends on small errors in the forces. The lowest polar one lies at 37 cm⁻¹, and its kinetic energy is 50% Cs and 43% I. Adding (2.5 meV)² to the square of each vibration's energy changes the coupling by more than our limit of 8%.", "ε∞ is 3.95 and ε₀ is 5.93, and 1/ε∞ − 1/ε₀, as a mean over directions, is 0.0844. The longitudinal polar modes that screen most lie between 8 and 16 meV. Of all this, only ε∞ counts as a value.", "Electrons, at L: the conductivity mass is 1.1, and α uses ⟨√m⟩² = 1.2. Summed over the polar modes, α is 3.39, and with a mean phonon of 10 meV the length √(ħ/2mω) is 17.9 Å. The polaron is bound by 36.2 meV, and its mass is 2.5. Another valley at a point near k = (0.01, 0.01, 0.01), 0.08 eV further from the gap, is left out. None of these numbers for the electrons counts as a value, since they rest on that soft vibration.", "Holes, at Γ: the conductivity mass is 3.6, and α uses ⟨√m⟩² = 2.7, over 3 bands. Summed over the polar modes, α is 5.11, and with a mean phonon of 10 meV the length √(ħ/2mω) is 11.9 Å. The polaron is bound by 56.1 meV, and its mass is 15. The bands' mixing, which is left out, would make the polaron heavier. By direction and band, the masses run from about 0.50 to 5.8 or more, so one mass stands for them only roughly. None of these numbers for the holes counts as a value, since they rest on that soft vibration, and since in r²SCAN+rVV10 another valley at X, or a flat stretch of the band, lies within 0.05 eV of their edge, and the model leaves that out.", "The remaining notes are on the crystal's structure and ground state.", "The ground state's band edges weren't searched for again with spin–orbit coupling, so its gap with that may be too wide."]}, "run_times": {"this_property": ["r²SCAN+rVV10 finite-difference Γ-point phonons with their ground state (28 atoms, 16 k-points): 79 s on 16 vCPUs (AMD EPYC).", "r²SCAN DFPT permittivity and Born charges with their ground state (28 atoms, 16 k-points, further k-points of its own for the field's response): 27 s on 16 vCPUs (AMD EPYC).", "r²SCAN+rVV10 single point with band energies, 2 runs (28 atoms, 2×2×2 k-mesh): 31 s (bands at 35 k-points) and 43 s (bands at 49 k-points) on 16 vCPUs (AMD EPYC).", "r²SCAN+rVV10 single point with band energies, 5 runs (28 atoms, 2×2×2 k-mesh): from 16 s (bands at 2 k-points) to 20 s (bands at 3 k-points) on 4 vCPUs (AMD EPYC), summing to 89 s.", "Together these used 54 vCPU-minutes."]}}